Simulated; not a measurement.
{"formula": "GdRuSi", "space_group": "P4/nmm", "property": "relaxed structure and formation energy", "method": {"name": "r²SCAN", "program": "dft", "known_error": "On alloys and other crystals with few anions or none in our tests, it missed measured formation enthalpies by 0.05 eV per atom and volumes by 1.5% on average. Its competing phases and elements may have used one too. Put on one zero, their energies agreed within 0.13 meV per atom in nine of ten, but about one magnetic run in fifty ended in another state."}, "notes": ["A learned potential took the relaxation's first steps, and DFT finished it. No distortion of lower symmetry was looked for, except any that an order of spins or orbitals brings, so the crystal may be unstable against one.", "The hull is built from a list of measured and predicted phases of these elements, in the same method. Most of those were relaxed by a learned potential and then loosely by DFT, which in a few left the potential's cell as it was.", "In our tests the cohesive energies of 22 transition metals missed by 0.4 eV per atom on average, and a compound carries its elements' errors in proportion.", "The states at the Fermi level are averaged over about 0.1 eV.", "The formation energy is relative to ferromagnetic hcp Gd, hcp Ru and diamond Si.", "r²SCAN can choose the wrong magnetic order in a metal."], "caution": "Some of these results are doubtful; see the notes after them.", "structure": {"origin_choice": 2, "cell": {"a": 4.185, "c": 6.72}, "sites": [["Gd", "2c", 0.25, 0.25, 0.3225], ["Ru", "2a", 0.75, 0.25, 0], ["Si", "2c", 0.25, 0.25, 0.8212]], "relaxed_in": "r²SCAN", "before_relaxation": {"source": "a measured one from the Crystallography Open Database", "space_group": "P4/nmm", "origin_choice": 2, "cell": {"a": 4.173, "c": 6.586}, "sites": [["Gd", "2c", 0.25, 0.25, 0.321], ["Ru", "2a", 0.75, 0.25, 0], ["Si", "2c", 0.25, 0.25, 0.825]]}}, "values": {"formation_energy_eV_per_atom": -0.852, "energy_above_hull_meV_per_atom": 0, "cohesive_energy_eV_per_atom": 5.85, "band_gap_eV": 0.0, "states_at_fermi_level_per_eV_per_atom": 0.48, "unenhanced_sommerfeld_coefficient_mJ_per_K2_per_mol_of_atoms": 1.14, "density_g_per_cm3": 8.08, "volume_Å3_per_atom": 19.62, "magnetic_order": "ferromagnetic", "kind_of_order_is_decided_in_this_method": true, "net_moment_μB_per_formula_unit": 7.72, "dimensions_of_bonding": 3, "is_polar": false, "nearest_neighbours_Å": {"Ru–Si": 2.41, "Gd–Ru": 3.01}, "neighbours": {"Gd": "4 Ru at 3.01 Å, 6 Si (4 at 3.11, 1 at 3.35 and 1 at 3.37 Å) and 4 Gd at 3.80 Å", "Ru": "4 Si at 2.41 Å, 4 Ru at 2.96 Å and 4 Gd at 3.01 Å", "Si": "4 Ru at 2.41 Å and 6 Gd (4 at 3.11, 1 at 3.35 and 1 at 3.37 Å)"}, "shortest_distances_of_other_pairs_Å": {"Si–Si": 3.81}, "lowest_mixture_of_other_formulas": [{"formula": "GdRu2Si2", "space_group": "I4/mmm", "share_of_atoms": 0.583, "formation_energy_eV_per_atom": -0.942, "structure_is_from": "the Materials Project"}, {"formula": "Gd2RuSi2", "space_group": "C2/m", "share_of_atoms": 0.25, "formation_energy_eV_per_atom": -0.864, "structure_is_from": "OQMD"}, {"formula": "Gd7Ru3", "space_group": "Pnma", "share_of_atoms": 0.167, "formation_energy_eV_per_atom": -0.27, "structure_is_by_analogy": true}], "energy_above_that_mixture_meV_per_atom": -42}, "measured": ["Measured at an unlisted temperature: a = 4.173 Å and c = 6.586 Å (Welter et al., Journal of Alloys and Compounds 202, 165, 1993; COD 1536480). The relaxed volume is 2.6% larger. In the measured cell, the relaxed fractional coordinates put every atom within 0.03 Å of its measured place.", "The measured magnetic order of its Gd atoms is ferromagnetic, by magnetic measurements, at low temperature (quoted by Gupta et al., arXiv:1411.4391, 2014).", "The measured Curie temperature of its Gd atoms is 85 K, by magnetic measurements (quoted by Gupta et al., arXiv:1411.4391, 2014).", "A real order can be non-collinear, or repeat over a longer distance than any of the few arrangements that are calculated.", "Measured: saturation moment per atom 2.3 μB (CeFeSi type, 4 K, approximate, field-oriented free powder, magnetometry).", "Measured: saturation moment per atom 2.133 μB (magnetization).", "Measured: volume 19.11 Å³/atom (diffraction)."], "notes_on_the_results": {"notes": ["Learned potentials relaxed some other structures of this formula and put them higher, and DFT didn't calculate them, so one may still be lower. The nearest is in space group Pnma, and is estimated to lie about 40 meV per atom higher.", "The relaxed crystal is itself among the listed phases, one from the Materials Project, and the Materials Project or the COD lists a sample in its space group."]}, "run_times": {"relaxation_and_ground_state": ["r²SCAN single point, 11 runs (spin-polarised): from 9 s (6 atoms, 72 k-points) to 21 s (6 atoms, 720 k-points) on 4 vCPUs (AMD EPYC), summing to 2.8 min.", "r²SCAN single point, 6 runs (spin-polarised): from 9 s (12 atoms, 200 k-points, light settings) to 42 s (24 atoms, 216 k-points, light settings) on 16 vCPUs (AMD EPYC), summing to 1.7 min.", "r²SCAN relaxation, 3 runs (spin-polarised): from 9 s (6 atoms, 384 k-points, 5 steps) to 25 s (12 atoms, 192 k-points, 6 steps) on 16 vCPUs (AMD EPYC), summing to 58 s.", "r²SCAN single point with band energies (6 atoms, 784 k-points, bands at 186 k-points, spin-polarised): 13 s on 16 vCPUs (AMD EPYC).", "Together these used 57 vCPU-minutes."]}}